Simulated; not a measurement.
{"formula": "C18H17BrOTi", "space_group": "P-1", "property": "band gap", "method": {"name": "HSE06, without phonons or spin–orbit coupling, but for the values that name the coupling", "program": "dft", "known_error": ""}, "notes": ["Coordinates of k are in the reciprocal axes of the conventional cell."], "values": {"band_gap_eV": 3.41, "gap_type": "indirect", "valence_top_at": "zone-boundary point k = (0.5, 0, 0.5)", "conduction_bottom_at": "zone-boundary point k = (0, 0.5, 0.5)", "least_direct_gap_eV": 3.44, "least_direct_gap_at": "zone-boundary point k = (0.5, 0.5, 0.5)", "band_gap_with_spin_orbit_eV": 3.4}, "structure": {"cell": {"a": 7.611, "b": 9.703, "c": 10.986, "alpha": 80.65, "beta": 68.13, "gamma": 89.34}, "sites": [["Ti", "2i", 0.0864, 0.2146, 0.1533], ["H", "2i", -0.0272, 0.6107, 0.3425], ["H", "2i", 0.0202, 0.3276, 0.8938], ["H", "2i", 0.1681, 0.0599, 0.7354], ["H", "2i", 0.1875, 0.8906, 0.5644], ["H", "2i", 0.1699, 0.1755, 0.41], ["H", "2i", 0.1418, 0.7756, 0.4161], ["H", "2i", 0.1911, 0.5127, 0.9739], ["H", "2i", 0.1901, 0.0824, 0.9091], ["H", "2i", 0.1963, 0.9118, 0.1196], ["H", "2i", 0.3624, 0.2711, 0.5924], ["H", "2i", 0.407, 0.0616, 0.2099], ["H", "2i", 0.3874, 0.4898, 0.657], ["H", "2i", 0.424, 0.7491, 0.5395], ["H", "2i", 0.4707, 0.3834, 0.0365], ["H", "2i", 0.4748, 0.1238, 0.9887], ["H", "2i", 0.4487, 0.3493, 0.264], ["H", "2i", 0.5154, 0.1386, 0.6154], ["C", "2i", 0.0481, 0.0146, 0.7239], ["C", "2i", 0.0586, 0.9246, 0.6329], ["C", "2i", 0.1068, 0.375, 0.2487], ["C", "2i", 0.1131, 0.5899, 0.3428], ["C", "2i", 0.1287, 0.114, 0.3505], ["C", "2i", 0.1394, 0.3087, 0.9235], ["C", "2i", 0.1438, 0.9714, 0.1999], ["C", "2i", 0.1997, 0.4693, 0.2984], ["C", "2i", 0.2277, 0.4054, 0.9672], ["C", "2i", 0.2072, 0.6808, 0.3852], ["C", "2i", 0.2275, 0.1796, 0.9315], ["C", "2i", 0.2542, 0.051, 0.2459], ["C", "2i", 0.3768, 0.2002, 0.9751], ["C", "2i", 0.3744, 0.3379, 0.0008], ["C", "2i", 0.3797, 0.4414, 0.2997], ["C", "2i", 0.3882, 0.6538, 0.3864], ["C", "2i", 0.4718, 0.5323, 0.3443], ["C", "2i", 0.5104, 0.2462, 0.5685], ["O", "2i", 0.0571, 0.6165, 0.7486], ["Br", "2i", 0.2575, 0.8073, 0.8657]], "relaxed_in": "r²SCAN+rVV10", "starting_structure": "a measured one from the Crystallography Open Database"}, "ground_state": {"method": "r²SCAN+rVV10", "program": "dft", "energy_above_hull_meV_per_atom": 202, "band_gap_eV": 2.51, "magnetic_order": "none"}, "notes_on_the_results": {"notes": ["The gap with spin–orbit coupling is HSE06's, less the 0.01 eV that the coupling takes from the gap in r²SCAN on this structure.", "The remaining notes are on the crystal's structure and ground state.", "Its volume ends 6% smaller than in the measured structure from which it began. The calculation leaves out thermal and zero-point expansion."]}, "run_times": {"this_property": ["HSE06 single point with band energies (76 atoms, 12 k-points, bands at 6 k-points): 33 s on 32 vCPUs (Intel Xeon).", "r²SCAN single point, 2 runs (76 atoms): 11 s (18 k-points) and 23 s (60 k-points) on 16 vCPUs (Intel Xeon).", "r²SCAN single point with band energies, 2 runs (76 atoms, 18 k-points): 47 s (bands at 96 k-points) and 49 s (bands at 51 k-points) on 16 vCPUs (Intel Xeon).", "r²SCAN+SOC single point with band energies (76 atoms, 18 k-points, with a search for the band edges over many further k-points): 38 s on 16 vCPUs (Intel Xeon).", "Together these used 62 vCPU-minutes.", "Of these, the runs added for a study of the band edges with spin–orbit coupling (methods run: r²SCAN, r²SCAN+SOC) used 45 vCPU-minutes.", "A calculation may also rest on runs that weren't added for it."]}}